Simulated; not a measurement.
{"formula": "C13H10ClNO2", "space_group": "P1", "property": "relaxed structure and formation energy", "method": {"name": "r²SCAN+rVV10", "program": "dft", "known_error": "On molecular and organic crystals with hydrogen in our tests, none with a Hubbard U, it put 14 formation energies 0.1 eV per atom below their measured enthalpies, and made volumes 5% too small, on average. Its competing phases and elements may have used any of our builds. Put on one zero, their energies agreed within 0.13 meV per atom in nine of ten, but about one magnetic run in fifty ended in another state."}, "notes": ["The hull is built from a list of measured and predicted phases of these elements, in the same method. Most of those were relaxed by a learned potential and then loosely by DFT, which in a few left the potential's cell as it was.", "The formation energy leaves out zero-point energy, which matters with so much hydrogen.", "The cohesive energy is relative to free atoms, and not to free molecules.", "An organic compound can lie far above the hull and still keep, since its bonds change only over high barriers.", "The groups are judged by their atoms' distances, and leave out bonds to metals.", "A label such as C1 counts that element's sites, in the structure's order.", "The formation energy is relative to graphite, H₂ molecules, O₂ molecules, N₂ molecules and Cl₂ molecules.", "Our list of phases has no other structure of this formula, so none was compared.", "In a crystal of molecules, the gap in r²SCAN+rVV10 was typically 35 to 45% narrower than by G₀W₀ in our tests."], "values": {"formation_energy_eV_per_atom": -0.158, "energy_above_hull_meV_per_atom": 260, "cohesive_energy_eV_per_atom": 5.17, "band_gap_eV": 2.24, "gap_is_direct": false, "least_direct_gap_eV": 2.28, "density_g_per_cm3": 1.59, "volume_Å3_per_atom": 9.58, "magnetic_order": "none", "covalent_groups_of_non_metals_per_formula_unit": {"C13H10ClNO2": 1}, "dimensions_of_bonding": 0, "is_polar": true, "nearest_neighbours_Å": {"C–H": 1.08, "C–O": 1.22, "C–C": 1.35, "C–N": 1.38, "C–Cl": 1.74}, "neighbours": {"C1, C3, C7 and C9": "2 H at 1.08 to 1.10 Å (108 to 109° apart) and 2 C at 1.51 to 1.53 Å (C–C–C 102 to 105°)", "C2 and C5": "1 H at 1.11 Å, 1 O at 1.22 Å and 1 C at 1.45 Å (O–C–C 125°)", "C4 and C23": "1 H at 1.10 Å, 1 N at 1.48 Å and 2 C at 1.50 to 1.53 Å", "C6, C10, C21 and C25": "3 C at 1.35 to 1.50 Å", "C8, C12, C14, C16, C18, C19, C20 and C24": "1 H at 1.08 to 1.09 Å and 2 C at 1.35 to 1.44 Å (C–C–C 120 to 122°)", "C11 and C22": "1 N at 1.39 Å and 2 C at 1.40 to 1.42 Å", "C13 and C26": "1 O at 1.22 Å, 1 N at 1.38 Å and 1 C at 1.51 Å", "C15 and C17": "2 C at 1.38 to 1.39 Å (121° apart) and 1 Cl at 1.74 Å", "H1, H2, H3, H4, H5, H6, H7, H8, H9, H10, H11, H12, H13, H14, H15, H16, H17, H18, H19 and H20": "1 C at 1.08 to 1.11 Å", "O1, O2, O3 and O4": "1 C at 1.22 Å", "N1 and N2": "3 C at 1.38 to 1.48 Å", "Cl1 and Cl2": "1 C at 1.74 Å"}, "lowest_mixture_of_other_formulas": [{"formula": "C", "share_of_atoms": 0.463}, {"formula": "H2O", "space_group": "R-3", "share_of_atoms": 0.222, "formation_energy_eV_per_atom": -1.067, "structure_is_from": "the Materials Project"}, {"formula": "NH4Cl", "space_group": "P-43m", "share_of_atoms": 0.222, "formation_energy_eV_per_atom": -0.706, "structure_is_from": "the Materials Project"}, {"formula": "CH4", "space_group": "I-43m", "share_of_atoms": 0.093, "formation_energy_eV_per_atom": -0.258, "structure_is_from": "the Materials Project"}], "energy_above_that_mixture_meV_per_atom": 260}, "structure": {"cell": {"a": 6.821, "b": 8.121, "c": 9.948, "alpha": 104.42, "beta": 103.35, "gamma": 91.38}, "sites": [["C", "1a", 0, 0, 0], ["C", "1a", 0.0019, 0.5083, 0.1424], ["C", "1a", 0.0305, 0.8684, 0.0864], ["C", "1a", 0.2783, 0.1168, 0.5781], ["C", "1a", 0.2858, 0.3272, 0.4224], ["C", "1a", 0.3143, 0.2929, 0.5621], ["C", "1a", 0.3467, 0.9681, 0.4766], ["C", "1a", 0.3639, 0.4263, 0.6798], ["C", "1a", 0.3763, 0.8353, 0.5621], ["C", "1a", 0.3984, 0.4041, 0.822], ["C", "1a", 0.4135, 0.2379, 0.8425], ["C", "1a", 0.4285, 0.5457, 0.9401], ["C", "1a", 0.4363, 0.9373, 0.7165], ["C", "1a", 0.4573, 0.2182, 0.9816], ["C", "1a", 0.4765, 0.5229, 0.0768], ["C", "1a", 0.4875, 0.3603, 0.0981], ["C", "1a", 0.8087, 0.3031, 0.4879], ["C", "1a", 0.8231, 0.4648, 0.4658], ["C", "1a", 0.8342, 0.2822, 0.6245], ["C", "1a", 0.8605, 0.6086, 0.5813], ["C", "1a", 0.8759, 0.4254, 0.7419], ["C", "1a", 0.8861, 0.5913, 0.7204], ["C", "1a", 0.9027, 0.7124, 0.9812], ["C", "1a", 0.9232, 0.4052, 0.885], ["C", "1a", 0.9472, 0.5393, 0.0013], ["C", "1a", 0.9753, 0.8977, 0.8473], ["H", "1a", 0.0199, 0.3726, 0.1415], ["H", "1a", 0.122, 0.101, 0.0316], ["H", "1a", 0.1165, 0.091, 0.5698], ["H", "1a", 0.1894, 0.8427, 0.1125], ["H", "1a", 0.236, 0.9245, 0.3748], ["H", "1a", 0.2333, 0.7596, 0.5455], ["H", "1a", 0.3084, 0.4642, 0.4265], ["H", "1a", 0.3833, 0.5553, 0.6694], ["H", "1a", 0.4179, 0.672, 0.9223], ["H", "1a", 0.4687, 0.0923, 0.9987], ["H", "1a", 0.4893, 0.007, 0.4566], ["H", "1a", 0.4896, 0.7473, 0.5387], ["H", "1a", 0.5166, 0.3426, 0.2049], ["H", "1a", 0.7432, 0.7293, 0.9804], ["H", "1a", 0.8104, 0.481, 0.3597], ["H", "1a", 0.8294, 0.1565, 0.6433], ["H", "1a", 0.873, 0.7337, 0.5633], ["H", "1a", 0.8579, 0.059, 0.0056], ["H", "1a", 0.9464, 0.2775, 0.8976], ["H", "1a", 0.9818, 0.905, 0.1853], ["O", "1a", 0.028, 0.6177, 0.2558], ["O", "1a", 0.2399, 0.2194, 0.3077], ["O", "1a", 0.5114, 0.8836, 0.8198], ["O", "1a", 0.9893, 0.9533, 0.746], ["N", "1a", 0.3899, 0.1024, 0.721], ["N", "1a", 0.9311, 0.7289, 0.8415], ["Cl", "1a", 0.5273, 0.7002, 0.2231], ["Cl", "1a", 0.7665, 0.1244, 0.3427]], "relaxed_in": "r²SCAN+rVV10", "before_relaxation": {"source": "a measured one from the Crystallography Open Database", "space_group": "P1", "cell": {"a": 7.025, "b": 8.18, "c": 10.081, "alpha": 104.14, "beta": 104.02, "gamma": 91.7}, "sites": [["C", "1a", 0, 0, 0], ["C", "1a", 0.0009, 0.5135, 0.1459], ["C", "1a", 0.025, 0.87, 0.0866], ["C", "1a", 0.2822, 0.1145, 0.5798], ["C", "1a", 0.2875, 0.3255, 0.4256], ["C", "1a", 0.321, 0.29, 0.5647], ["C", "1a", 0.3467, 0.968, 0.4796], ["C", "1a", 0.3726, 0.4218, 0.6806], ["C", "1a", 0.3766, 0.8353, 0.564], ["C", "1a", 0.4062, 0.3991, 0.823], ["C", "1a", 0.4192, 0.2354, 0.8426], ["C", "1a", 0.4325, 0.5391, 0.9394], ["C", "1a", 0.4396, 0.9361, 0.7168], ["C", "1a", 0.4586, 0.2137, 0.98], ["C", "1a", 0.4747, 0.5142, 0.0743], ["C", "1a", 0.4857, 0.3537, 0.0949], ["C", "1a", 0.8145, 0.306, 0.4966], ["C", "1a", 0.823, 0.4656, 0.4726], ["C", "1a", 0.8456, 0.2854, 0.6316], ["C", "1a", 0.861, 0.6085, 0.5866], ["C", "1a", 0.8871, 0.4275, 0.7473], ["C", "1a", 0.8914, 0.5918, 0.7242], ["C", "1a", 0.9031, 0.7138, 0.982], ["C", "1a", 0.9345, 0.4098, 0.8909], ["C", "1a", 0.9512, 0.5418, 0.0034], ["C", "1a", 0.9784, 0.8964, 0.849], ["H", "1a", 0.0239, 0.404, 0.1524], ["H", "1a", 0.1143, 0.0825, 0.0312], ["H", "1a", 0.1412, 0.0927, 0.571], ["H", "1a", 0.1622, 0.8496, 0.1162], ["H", "1a", 0.2457, 0.9271, 0.3914], ["H", "1a", 0.2551, 0.7644, 0.5456], ["H", "1a", 0.3064, 0.4378, 0.4238], ["H", "1a", 0.3873, 0.5306, 0.6693], ["H", "1a", 0.4219, 0.6476, 0.9266], ["H", "1a", 0.4664, 0.1057, 0.9941], ["H", "1a", 0.4682, 0.0008, 0.4592], ["H", "1a", 0.4777, 0.764, 0.54], ["H", "1a", 0.5115, 0.3394, 0.1861], ["H", "1a", 0.7638, 0.7251, 0.9794], ["H", "1a", 0.8035, 0.4771, 0.3808], ["H", "1a", 0.8389, 0.1773, 0.6456], ["H", "1a", 0.866, 0.7158, 0.5709], ["H", "1a", 0.8837, 0.0587, 0.0079], ["H", "1a", 0.9541, 0.3029, 0.9056], ["H", "1a", 0.9743, 0.9058, 0.1694], ["O", "1a", 0.0145, 0.62, 0.2553], ["O", "1a", 0.2372, 0.2199, 0.3125], ["O", "1a", 0.5156, 0.8828, 0.8184], ["O", "1a", 0.9972, 0.9509, 0.7504], ["N", "1a", 0.3946, 0.0998, 0.7209], ["N", "1a", 0.9352, 0.7301, 0.845], ["Cl", "1a", 0.515, 0.6903, 0.2196], ["Cl", "1a", 0.7686, 0.127, 0.3527]]}}, "measured": ["Measured at 100 K: a = 7.025 Å, b = 8.180 Å, c = 10.081 Å, α = 104.14°, β = 104.02° and γ = 91.70° (Sanchez-Diez et al., Organic letters, 2016; COD 1542570). The relaxed volume is 4.7% smaller. In the measured cell, the relaxed fractional coordinates put every atom but H within 0.12 Å of its measured place, and every H within 0.26 Å. A measured place of H is often rough, above all where it was found with X-rays, which hardly see H and put it too near the atom that it is bonded to."], "notes_on_the_results": {"notes": ["DFT reaches this structure both by itself and after a learned potential has taken the relaxation's first steps. No distortion of lower symmetry was looked for, except any that an order of spins or orbitals brings, so the crystal may be unstable against one.", "The strongest bonds, judged by their lengths, form separate C₁₃H₁₀O₂NCl groups, and the shortest contact between those is H–H at 2.17 Å. Between atoms other than H it is O–N at 3.05 Å.", "No moments survive from a start with parallel spins.", "The band gap is indirect, from the zone-boundary point k = (0, 0.5, −0.5) to a point near k = (0.4, 0.39, −0.55). The least direct gap lies at a point near k = (0.21, 0.38, −0.46). Here k is in the reciprocal axes of the conventional cell."]}, "run_times": {"relaxation_and_ground_state": ["The learned potential PET-MAD, first guess at the structure, which DFT may not use (54 atoms): 66 s on 4 vCPUs (AMD EPYC).", "r²SCAN+rVV10 single point, 2 runs (54 atoms, spin-polarised): 28 s (18 k-points) and 43 s (24 k-points) on 16 vCPUs (Intel Xeon).", "r²SCAN+rVV10 relaxation, 5 runs (54 atoms): from 20 s (24 k-points, 2 steps) to 55 s (84 k-points, 2 steps) on 16 vCPUs (Intel Xeon), summing to 3.1 min.", "r²SCAN+rVV10 single point with band energies, 3 runs (54 atoms, 24 k-points): from 24 s (bands at 15 k-points) to 53 s (bands at 75 k-points) on 16 vCPUs (Intel Xeon), summing to 2.2 min.", "Together these used 1.8 vCPU-hours."]}}